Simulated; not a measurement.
{"formula": "CuO", "space_group": "I4/m", "property": "orbital make-up of the electronic states", "method": {"name": "r²SCAN+U (U = 3 eV on Cu), with Löwdin's projections of the states", "program": "our DFT code", "known_error": "In our tests on eleven compounds of Cr to Ni, VASP's U, which acts on other orbitals than our DFT code's, gave the d states 1 to 9 points more of the valence edge, in one made the lowest empty state another band's, and moved the d states' centre up by up to 0.4 eV and the anion's p down by up to 0.6 in the five where those were compared, while another choice of orbitals often changes a share by 10 to 60% of itself."}, "notes": ["Our DFT code projects the states on free atoms' orbitals, made orthogonal by Löwdin's method, and our own script averages over energy, so counts and shares are approximate.", "A shell's centre is the mean energy of the middle 80% of its filled states, over all its element's atoms, and its marks are the means around their 10% and 90% points. Its count includes its share of the bonds, so a formally empty shell has one too.", "What a shell has below the lowest energy that is counted, as in the 2s bands of N, O and F, is left out, so its count can be short.", "Energies are from the valence-band top, and states are counted down to −12 eV. A shell may have gaps between its marks, so its centre is a mean and needn't be a level. Weight in a distant band can pull a mark far out, and the centre too.", "The U lowers the filled states of the shell that it acts on and raises the empty ones, so these figures depend on its size.", "The shares of the highest filled and the lowest empty state are means over any states that are degenerate with them. Those within 0.3 eV can differ, since a flatter band nearby can outweigh that state.", "The rest of the states lies in shells that aren't named, such as most elements' outer s, or in no orbital, as between the atoms. Most metals' empty p shells aren't projected on, so their neighbours' counts and shares take in part of that weight.", "The remaining notes are on the crystal's structure and ground state.", "In our tests on ten oxides and oxychlorides of divalent Cu, the gap in r²SCAN with a U missed measured ones by 0.4 eV on average, and was from 1.0 too narrow to 0.4 too wide.", "r²SCAN+U can choose the wrong magnetic order, or give one to a crystal that really has none."], "caution": "The crystal's structure or ground state is in some doubt; see the notes after the results.", "values": {"filled_shells": {"Cu 3d": {"electrons_per_atom": 9.2, "centre_eV": -3.74, "lower_mark_eV": -6.0, "upper_mark_eV": -1.8}, "O 2p": {"electrons_per_atom": 5.2, "centre_eV": -3.57, "lower_mark_eV": -6.5, "upper_mark_eV": -0.9}}, "shares_within_0.3_eV_of_the_valence_band_top_percent": {"O 2p": 68, "Cu 3d": 29, "the rest": 3}, "shares_within_0.3_eV_of_the_conduction_band_bottom_percent": {"Cu 3d": 68, "O 2p": 23, "the rest": 9}, "shares_of_the_highest_filled_state_percent": {"O 2p": 69, "Cu 3d": 29, "the rest": 2}, "shares_of_the_lowest_empty_state_percent": {"Cu 3d": 72, "O 2p": 18, "the rest": 10}}, "structure": {"cell": {"a": 6.887, "c": 3.871}, "sites": [["Cu", "8h", 0.1025, 0.2913, 0], ["O", "8h", 0.1734, 0.6405, 0]], "relaxed_in": "r²SCAN+U (U = 3 eV on Cu)", "starting_structure": "a calculated one from the Alexandria database"}, "ground_state": {"method": "r²SCAN+U", "program": "our DFT code", "energy_above_hull_meV_per_atom": 76, "magnetic_order": "antiferromagnetic"}, "notes_on_the_results": {"notes": ["The remaining notes are on the crystal's structure and ground state.", "The crystal lies 76 meV per atom above another structure of this formula, one from the Materials Project in space group C2/c. That structure was calculated in its measured magnetic order, which our search of orders doesn't reach.", "In its magnetic order, a distortion strains the crystal by up to 0.2% and shifts atoms by up to 0.01 Å, which is averaged out in the structure that is given.", "The electrons with a U may settle in several states, and this is the lowest that a search found in this cell."]}, "run_times": {"this_property": ["Our DFT code, r²SCAN+U single point with density of states (16 atoms, 100 k-points, 1,152-point k-mesh for the density of states, spin-polarised): 77 s on 16 vCPUs (AMD EPYC)."]}}